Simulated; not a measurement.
{"material": "amorphous Ge₁₅Te₇₀Se₁₅", "family": "selector and phase-change alloys", "design": {"base": "Te", "second": "Ge", "second_percent": 15, "third": "Se", "third_percent": 15, "fourth": null, "fourth_percent": 0}, "nominal_atomic_percent": {"Ge": 15.0, "Se": 15.0, "Te": 70.0}, "method": "A learned potential (a NEP) cooled 6 melts of about 100 atoms (starting temperature 1200 K) at 0.7 K/ps, under 0.3 GPa, and another, PET-MAD, annealed them. r²SCAN+rVV10 then relaxed each glass's atoms and volume at 0 K. The melts were cooled under a load, which was chosen to bring six trial glasses near their measured densities. So fast a quench leaves more disorder than a real glass has, and the composition may really crystallise or unmix. VASP then calculated the cells in r²SCAN+rVV10 at one k-point, without spin. A cell counts as relaxed if no force is over 0.15 eV/Å. A learned potential proposes how the ions follow a strain or a field, and directions in which it slides are pinned. That can leave one cell's modulus a fifth too high. The moduli are Voigt's averages, an upper bound. Neighbours are counted within 0.4 Å of the sum of their covalent radii but not across four-membered rings, and their means are over the atoms. The mean bond length averages each kind of bond's median. The formation energy is from the elements' crystals and molecules, whose runs had their own cutoff and k-meshes, with no correction. The electrons' responses are plain r²SCAN's. The spectrum is of independent electrons on a finer mesh, with the empty bands raised by HSE06's shift. Tauc's line is fitted where α is 100,000 to 400,000 per cm. The index is at 1550 nm, from that spectrum alone. The index leaves out the defects' absorption, below the Tauc gap or under 0.25 eV in r²SCAN. A nearly gapless cell's index can be a fifth from the others'.", "check_against_measurements": {"summary": "Against measurements on chalcogenide films and glasses, this method's mean error, and its root-mean-square error in a change, were: density 3% low and 4% (32 cases, and 1 with no value); Young's modulus 14% low and 20% (32 cases); index 7% high and 11% (18 cases); dielectric constant κ 4% high and 24% (8 cases, and 2 with no value); Tauc gap 22% low and 29% (27 cases). Over amorphous materials of all sorts, they were 1% high and 2% for 50 bond lengths, and 1% high and 13% for 53 coordination numbers. Between like materials the Tauc gap did no better than predicting no change. There were too few cases to judge dielectric constant κ. No formation energy or thermal conductivity was compared.", "properties": {"density": {"bar": "met", "least_change_taken_as_resolved": "10%"}, "Young's modulus": {"bar": "missed, with an error in a change of 20%, against a bar of 13% and 44% for predicting no change", "least_change_taken_as_resolved": "22%"}, "refractive index": {"bar": "missed, with an error in a change of 11%, against a bar of 3.5% and 22% for predicting no change", "least_change_taken_as_resolved": "13%"}, "mean bond length": {"bar": "missed, with an error in a change of 2.7% among films, against a bar of 2% and 22% for predicting no change", "least_change_taken_as_resolved": "4%"}, "mean coordination number": {"bar": "missed, with an error in a change of 13% (15% among films), against a bar of 10% and 69% for predicting no change", "least_change_taken_as_resolved": "17%"}}, "failed": {"Tauc gap, between like materials": "an error in a change of 29%, against a bar of 9% and 24% for predicting no change"}}, "remarks": ["Tauc's line is fitted to the cells' mean r²SCAN spectrum of independent electrons, raised by that much, where α is 100,000 to 400,000 cm⁻¹."], "density_g_per_cm3": {"mean": 5.277, "standard_error": 0.015, "cells": 6}, "youngs_modulus_gpa": {"mean": 18.406, "standard_error": 0.694, "cells": 6}, "refractive_index": {"mean": 4.19, "standard_error": 0.125, "cells": 4}, "tauc_gap_ev": {"mean": 0.712, "standard_error": 0.037, "cells": 4}, "mean_coordination": {"mean": 2.413, "standard_error": 0.025, "cells": 6}, "mean_bond_length_angstrom": {"mean": 2.67, "standard_error": 0.006, "cells": 6}, "formation_energy_ev_per_atom": {"mean": 0.04, "standard_error": 0.004, "cells": 6}, "reuss_lower_bound_on_youngs_modulus_gpa": 16.812, "neighbours": {"Ge": {"Ge": {"number": 0.044, "median_distance_angstrom": 2.47}, "Se": {"number": 1.722, "median_distance_angstrom": 2.392}, "Te": {"number": 2.144, "median_distance_angstrom": 2.628}}, "Se": {"Ge": {"number": 1.722, "median_distance_angstrom": 2.392}, "Te": {"number": 0.3, "median_distance_angstrom": 2.625}}, "Te": {"Ge": {"number": 0.46, "median_distance_angstrom": 2.628}, "Se": {"number": 0.064, "median_distance_angstrom": 2.625}, "Te": {"number": 1.652, "median_distance_angstrom": 2.822}}}, "spectrum": {"note": "Near and below the gap it includes the defect states that so fast a quench leaves.", "photon_energy_ev": [0.2, 0.7, 1.2, 1.7, 2.2, 2.7, 3.2, 3.7], "epsilon_2": [0.0, 1.654, 6.612, 12.652, 15.34, 15.041, 12.752, 9.82]}, "notes_on_the_results": {"remarks": ["Cell 1 gave no response to a field. The electrons didn't reach self-consistency.", "Cell 2 gave no response to a field. The electrons didn't reach self-consistency.", "Cell 3 gave no response to a field. The electrons didn't reach self-consistency.", "Cell 4 gave no response to a field. Its gap in r²SCAN is under 0.25 eV, which is too narrow for a finite field.", "HSE06's highest filled and lowest empty levels at Γ, which may be a defect's, lie 1.10, 0.87, 0.54, 0.48 eV apart in the cells. It puts the six levels on each side of the gap 0.34 eV further apart, on average, than r²SCAN does.", "The cells' own indices are 4.010, 4.511, 4.245, 3.988, and those cells' mean density is 5.262 g/cm³.", "These cells' mean spectrum absorbs at the index's wavelength (α is about 20,000 cm⁻¹), so that figure is the real part."]}, "run_times": ["melt and quench on a learned NEP in LAMMPS, and an anneal on PET-MAD-S 1.6, 6 runs (100 atoms): 875 to 1,380 s each on 4 vCPUs (AMD EPYC).", "r²SCAN+rVV10 relaxation in VASP, 6 runs (100 atoms): 1,279 to 3,610 s each on 16 vCPUs (AMD EPYC, Intel Xeon).", "a step, with no result, 4 runs: 186 to 21,970 s each on 16 vCPUs (AMD EPYC, Intel Xeon).", "r²SCAN+rVV10 elastic constants in VASP, 6 runs (100 atoms): 1,007 to 2,014 s each on 16 vCPUs (AMD EPYC).", "HSE06 levels in VASP, 4 runs (100 atoms): 196 to 589 s each on 16 vCPUs (AMD EPYC, Intel Xeon).", "r²SCAN optical spectrum in VASP, 4 runs (100 atoms): 750 to 874 s each on 16 vCPUs (AMD EPYC)."]}